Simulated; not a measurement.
{"series": "Zn(C2H5)2Cl* → Zn(C2H5)Cl* + C2H5*, on the clean faces of conductors", "what_changes": "the face", "about": "These values are gathered from the members' own records, and the series may have further members that aren't given here. A pair of members is compared in the methods that have both. The methods disagree on it if two put it in opposite orders, each by more than any stated margin, and it's otherwise too close to tell if one is within that margin. Signs are counted likewise. A percentage is null where the mean size is within the margin. Agreement between methods doesn't show that they're right.", "quantities": [{"quantity": "the barrier, as the rise from the reactants to the highest of them, the top and the products, in eV", "methods_and_checks": ["Plane-wave PAW DFT. rev-vdW-DF2 made the structures and vibrations, from starts that learned potentials proposed, and r²SCAN+rVV10, optB88-vdW and RPBE are single points on those structures. optB88-vdW is close kin to rev-vdW-DF2, so their agreement shows little, and RPBE has no dispersion, so it binds large fragments too weakly. A star marks what is adsorbed. Each fragment is alone in its cell on a clean face, where a film that grows is crowded and rough. Energies are electronic, with no zero-point energy unless they say so. Against 15 barriers of small molecules on Ru, Rh, Ir and NiAl, derived from measurements (three are those of functionals that match molecular beams, one of them RPBE), the mean absolute error was 0.41 eV (46% of the mean size) in rev-vdW-DF2, 0.50 (55%) in r²SCAN+rVV10, 0.35 (39%) in optB88-vdW and 0.16 (18%) in RPBE. On average rev-vdW-DF2 put the 7 from the gas 0.56 eV (77%) too low, the 5 splittings on the surface 0.29 eV (31%) too low and the 3 recombinations 0.28 eV (22%) too high. In rev-vdW-DF2, 29 differences between them of over 0.2 eV (0.87 on average) were 58% off, and 86% had the right sign. So rev-vdW-DF2 missed our pass mark (0.2 eV and 25%, with differences under 50% off and 85% right in sign). RPBE met it. Trends between faces are barely tested. No measured case had a halogen, a precursor or a large ligand, or was on Mo or a silicide. In all 26 whole reactions that were checked against tabulated enthalpies (of metal halides, carbonyls and RuO₄), all four methods put the way from the gaseous precursor to the film too far uphill, by a mean 1.6 to 1.9 eV a molecule (47% to 57% of the mean size). Their spread doesn't show this error, and how it's shared among the steps is unknown."], "members": [{"member": "Ru(0001)", "note": "Further bonds part past its top.", "rev-vdW-DF2": 0.06, "r²SCAN+rVV10": 0.11, "optB88-vdW": 0.03, "RPBE": 0.0}, {"member": "W(110)", "note": "The Zn–C distance is already 2.46 Å in the minimum before this saddle, as such a bond is stretched in the reactant too. Further bonds part past its top. ", "rev-vdW-DF2": 0.01, "r²SCAN+rVV10": 0.01, "optB88-vdW": 0.02, "RPBE": 0.04}], "agreement": {"margin": 0.05, "all methods but RPBE": {"on_each_member's_sign": {"agree": 0, "disagree": 0, "too_close_to_tell": 2}, "on_each_pair's_order": {"agree": 0, "disagree": 0, "too_close_to_tell": 1}}, "all methods": {"on_each_member's_sign": {"agree": 0, "disagree": 0, "too_close_to_tell": 2}, "on_each_pair's_order": {"agree": 0, "disagree": 0, "too_close_to_tell": 1}}, "r²SCAN+rVV10 against rev-vdW-DF2": {"on_each_member's_sign": {"agree": 1, "disagree": 0, "too_close_to_tell": 1}, "on_each_pair's_order": {"agree": 0, "disagree": 0, "too_close_to_tell": 1}, "mean_difference": 0.025, "mean_absolute_difference_as_percent_of_the_mean_size": null, "mean_absolute_difference_in_changes_between_members_as_percent_of_their_mean_size": null}, "optB88-vdW against rev-vdW-DF2": {"on_each_member's_sign": {"agree": 0, "disagree": 0, "too_close_to_tell": 2}, "on_each_pair's_order": {"agree": 0, "disagree": 0, "too_close_to_tell": 1}, "mean_difference": -0.01, "mean_absolute_difference_as_percent_of_the_mean_size": null, "mean_absolute_difference_in_changes_between_members_as_percent_of_their_mean_size": null}, "RPBE against rev-vdW-DF2": {"on_each_member's_sign": {"agree": 0, "disagree": 0, "too_close_to_tell": 2}, "on_each_pair's_order": {"agree": 0, "disagree": 0, "too_close_to_tell": 1}, "mean_difference": -0.015, "mean_absolute_difference_as_percent_of_the_mean_size": null, "mean_absolute_difference_in_changes_between_members_as_percent_of_their_mean_size": null}}}]}